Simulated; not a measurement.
{"formula": "MgCo2", "space_group": "P6_3/mmc", "property": "electric field gradients and quadrupole couplings", "method": {"name": "r²SCAN", "program": "dft", "known_error": "In our tests on 74 crystals, none a known magnet or with a U, 83 quadrupole couplings lay typically 10% from the measured ones, but small ones can be far off, and in four salts with nearly degenerate d orbitals Fe's Mössbauer splittings were mostly 1.6 to 3 times too large."}, "notes": ["The gradients are for atoms at rest. Vzz is the tensor's principal value of largest size. A coupling is the size of eQVzz/h, for the isotope's tabulated quadrupole moment Q (Stone, IAEA, INDC(NDS)-0833, 2021). A site's number counts its element's sites in the structure's order.", "The gradients are those of the magnetic state, whose order, uneven filling of the orbitals or slight distortion can give a site a gradient or an asymmetry that the structure's symmetry forbids. Where it makes a site's atoms differ, the largest is given. An NQR line leaves out the hyperfine field of that order, which would split it.", "The remaining notes are on the crystal's structure and ground state.", "r²SCAN puts the magnetic metals Cr, Fe and Co too low in energy beside many of their compounds, so one that has been made can seem unstable, most of all where that element is among its competing phases.", "r²SCAN can give a metal moments that are too large, or that the real one lacks, and can choose the wrong order."], "caution": "Some of these results are doubtful; see the notes after them.", "structure": {"cell": {"a": 4.82, "c": 7.868}, "sites": [["Mg", "4f", "1/3", "2/3", 0.0621], ["Co", "2a", 0, 0, 0], ["Co", "6h", 0.8305, 0.661, 0.25]], "relaxed_in": "r²SCAN", "starting_structure": "a calculated one from the Materials Project"}, "values": {"sites": {"Mg": {"Vzz_1e21_V_per_m2": -0.18, "asymmetry": 0.0, "isotope": "25Mg", "quadrupole_coupling_size_MHz": 0.871, "highest_NQR_line_MHz": 0.261}, "Co1": {"Vzz_1e21_V_per_m2": -3.38, "asymmetry": 0.0, "Vzz_axis": "along c", "isotope": "59Co", "quadrupole_coupling_size_MHz": 34.3, "highest_NQR_line_MHz": 7.35}, "Co2": {"Vzz_1e21_V_per_m2": -2.7, "asymmetry": 0.92, "Vzz_axis": "at right angles to c", "isotope": "59Co", "quadrupole_coupling_size_MHz": 27.4, "highest_NQR_line_MHz": 5.34}}}, "ground_state": {"method": "r²SCAN", "program": "dft", "energy_above_hull_meV_per_atom": 24, "magnetic_order": "ferromagnetic"}, "notes_on_the_results": {"notes": ["By Löwdin's projections, Co1's d orbitals hold 7.86 electrons, and dxy + dx²−y² − (dxz + dyz)/2 − dz² is +0.15, with z along the axis of Vzz; Co2's d orbitals hold 7.87 electrons, and dxy + dx²−y² − (dxz + dyz)/2 − dz² is +0.14, with z along the axis of Vzz. These counts move charge from anions to cations, so they compare only between sites with like neighbours, and to about 0.03 electron. A positive imbalance makes Vzz more positive, but uneven p orbitals, which aren't counted, often outweigh it.", "At Mg, a coarser mesh of k-points may change the gradient by up to a quarter, or by 0.04 × 10²¹ V/m² where it is small.", "Where the asymmetry is near 1, Vzz's sign and axis say little.", "The remaining notes are on the crystal's structure and ground state.", "Another structure of this formula, in space group P6_3/mmc too but with its atoms arranged differently, lies 5 meV per atom below the crystal."]}, "run_times": {"this_property": ["r²SCAN single point with electric field gradients, 2 runs (12 atoms, spin-polarised): 24 s (700 k-points) and 37 s (1,352 k-points) on 16 vCPUs (AMD EPYC).", "r²SCAN single point (12 atoms, 700 k-points, spin-polarised): 31 s on 16 vCPUs (AMD EPYC).", "Together these used 25 vCPU-minutes."]}}